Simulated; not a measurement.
{"formula": "CeScSi", "space_group": "I4/mmm", "property": "electric field gradients and quadrupole couplings", "method": {"name": "r²SCAN", "program": "dft", "known_error": "In our tests on 74 crystals, none a known magnet or with a U, 83 quadrupole couplings lay typically 10% from the measured ones, but small ones can be far off, and in four salts with nearly degenerate d orbitals Fe's Mössbauer splittings were mostly 1.6 to 3 times too large."}, "notes": ["The gradients are for atoms at rest. Vzz is the tensor's principal value of largest size. A coupling is the size of eQVzz/h, for the isotope's tabulated quadrupole moment Q (Stone, IAEA, INDC(NDS)-0833, 2021).", "Spin–orbit coupling is left out, which can move the gradients at and beside Ce. In our tests it moved some heavy elements' by next to nothing, and Bi's in Bi₂Se₃ by over half.", "The gradients are those of the magnetic state, whose order, uneven filling of the orbitals or slight distortion can give a site a gradient or an asymmetry that the structure's symmetry forbids. Where it makes a site's atoms differ, the largest is given. An NQR line leaves out the hyperfine field of that order, which would split it.", "The remaining notes are on the crystal's structure and ground state.", "r²SCAN leaves the 4f electron of trivalent Ce at the Fermi level, which can make an insulator a metal. A partly filled 4f shell has several states in r²SCAN, and a calculation can end in one that is up to 0.1 eV per atom above the lowest.", "r²SCAN can give a metal moments that are too large, or that the real one lacks, and can choose the wrong order."], "caution": "Some of these results are doubtful; see the notes after them.", "structure": {"cell": {"a": 4.307, "c": 16.01}, "sites": [["Ce", "4e", 0, 0, 0.1777], ["Sc", "4c", 0, 0.5, 0], ["Si", "4e", 0, 0, 0.3798]], "relaxed_in": "r²SCAN", "starting_structure": "a measured one from the Crystallography Open Database"}, "values": {"sites": {"Ce": {"Vzz_1e21_V_per_m2": null}, "Sc": {"Vzz_1e21_V_per_m2": 2.04, "asymmetry": 0.62, "Vzz_axis": "at right angles to c", "isotope": "45Sc", "quadrupole_coupling_size_MHz": 10.9, "highest_NQR_line_MHz": 2.23}, "Si": {"Vzz_1e21_V_per_m2": -0.29, "asymmetry": 0.0}}}, "ground_state": {"method": "r²SCAN", "program": "dft", "energy_above_hull_meV_per_atom": 4, "magnetic_order": "ferromagnetic"}, "notes_on_the_results": {"notes": ["In 10²¹ V/m², Vzz comes out as +0.73 (asymmetry 0.00) at Ce. That isn't given as a value, since the f shell may be partly filled, and this calculation can't be relied on for which of its orbitals are filled.", "At Si, a coarser mesh of k-points may change the gradient by up to a quarter, or by 0.04 × 10²¹ V/m² where it is small."]}, "run_times": {"this_property": ["r²SCAN single point with electric field gradients, 2 runs (6 atoms, spin-polarised): 47 s (1,600 k-points) and 95 s (2,700 k-points) on 16 vCPUs (AMD EPYC)."]}}